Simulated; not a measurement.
{"formula": "Cu2ZnSn0.125Ge0.875S4", "space_group": "Pmn2_1", "property": "random alloy", "of": {"alloy": "Cu2ZnSn1-xGexS4", "x": 0.875}, "method": {"name": "r²SCAN on a special quasirandom cell of 128 atoms, at 0 K and without the entropy of mixing; the gap is HSE06's without spin–orbit coupling, self-consistent on one k-point, plus what a dense mesh adds in the end members, and with degenerate band edges averaged", "program": "The DFT code, and icet 4.0 for the arrangement", "known_error": "In our tests on 80 compounds of Cu or Ag, HSE06 missed the measured gap by 0.35 eV on average, and was usually too narrow."}, "notes": ["A point with no name holds a band edge of an end member, and in the alloy may lie on a valley's slope.", "In our tests two codes' mixing energies differed by up to 1.3 meV per atom, which here would be 0.10 eV in the interaction parameter.", "The cell holds only 2 Sn atoms, so it is a rough stand-in for a random alloy, above all for the bowing.", "The distances are means over each shared site's 4 nearest atoms.", "The formation energy is relative to fcc Cu, hcp Zn, diamond Ge, grey Sn and orthorhombic S₈.", "Coordinates of k are in the reciprocal axes of the conventional cell."], "values": {"band_gap_eV": 1.69, "band_gap_with_spin_orbit_eV": 1.69, "gap_type": "direct", "valence_top_at": "Γ", "conduction_bottom_at": "Γ", "gaps_to_the_conduction_edge_at_other_points_eV": {"near k = (0, 0, 0.34)": 2.01}, "bowing_at_this_x_eV": 0.13, "end_members_gaps_in_this_structure_eV": {"Cu2ZnSnS4": 1.22, "Cu2ZnGeS4": 1.78}, "mixing_energy_meV_per_atom": 1.5, "interaction_parameter_eV_per_shared_site": 0.113, "formation_energy_eV_per_atom": -0.559, "density_g_per_cm3": 4.43, "volume_Å3_per_atom": 18.69, "volume_above_vegards_law_percent": 0.0, "mean_nearest_neighbour_distances_Å": {"Sn–S": 2.41, "Ge–S": 2.25}}, "structure": {"cell": {"a": 7.438, "b": 6.498, "c": 6.188}, "sites": [["Cu", "4b", 0.2495, 0.1698, 0], ["Zn", "2a", 0, 0.3424, 0.4926], [{"Sn": 0.125, "Ge": 0.875}, "2a", 0, 0.6666, 0.9927], ["S", "2a", 0, 0.3379, 0.8715], ["S", "2a", 0, 0.6771, 0.3603], ["S", "4b", 0.2543, 0.1613, 0.3678]], "relaxed_in": "r²SCAN", "starting_structure": "one between the relaxed Cu2ZnSnS4 and Cu2ZnGeS4, both begun in the structure of Cu2ZnSnS4, which is a calculated one from the Materials Project"}, "ground_state": {"method": "r²SCAN", "program": "dft", "energy_above_hull_meV_per_atom": 9}, "notes_on_the_results": {"notes": ["Among measured and predicted phases the hull is of Cu2ZnGeS4 (I-4), Cu3GeS4 (I-42m), ZnS (F-43m) and SnS (Pnma), and lies 7 meV per atom below the end members in this structure, from which the mixing energy is taken.", "The structure is the supercell's average, in Cu2ZnSnS4's symmetry, and the atoms lie up to 0.15 Å from its sites. A learned potential took the relaxation's first steps, and DFT finished it."]}, "run_times": {"this_property": ["r²SCAN single point, 6 runs (16 atoms): from 12 s (36 k-points, light settings) to 58 s (128 k-points) on 4 vCPUs (AMD EPYC), summing to 3.0 min.", "r²SCAN relaxation (16 atoms, 72 k-points, 5 steps): 11 s on 16 vCPUs (AMD EPYC).", "r²SCAN single point with band energies (16 atoms, 72 k-points, bands at 95 k-points): 18 s on 16 vCPUs (AMD EPYC).", "r²SCAN single point with band energies (16 atoms, 72 k-points, bands at 4 k-points): 23 s on 4 vCPUs (AMD EPYC).", "r²SCAN+SOC single point with band energies (16 atoms, 36 k-points, bands at 13 k-points): 28 s on 16 vCPUs (Intel Xeon).", "The learned potential PET-MAD, first guess at the structure, which DFT may not use (16 atoms): 12 s on 4 vCPUs (AMD EPYC).", "r²SCAN single point, 7 runs (16 atoms): from 20 s (36 k-points, spin-polarised) to 44 s (192 k-points) on 4 vCPUs (AMD EPYC), summing to 3.6 min.", "r²SCAN relaxation, 2 runs: 15 s (16 atoms, 72 k-points, 5 steps) and 2.2 min (128 atoms, 2×2×2 k-mesh, 4 steps) on 16 vCPUs (AMD EPYC).", "r²SCAN relaxation (16 atoms, 36 k-points, 5 steps): 21 s on 4 vCPUs (AMD EPYC).", "r²SCAN single point with band energies, 2 runs: 23 s (16 atoms, 96 k-points, bands at 95 k-points) and 36 s (128 atoms, 1 k-point, bands at 2 k-points) on 16 vCPUs (AMD EPYC).", "r²SCAN single point with band energies, 3 runs (16 atoms): from 13 s (8 k-points, bands at 3 k-points) to 26 s (96 k-points, bands at 4 k-points) on 4 vCPUs (AMD EPYC), summing to 52 s.", "The learned potential PET-MAD, relaxations of the shaken end members, with the choice of their supercell (128 atoms): 53 s on 4 vCPUs (AMD EPYC).", "HSE06 single point with band energies, 4 runs (16 atoms, bands at 3 k-points): from 33 s (8 k-points) to 44 s (54 k-points) on 16 vCPUs (AMD EPYC), summing to 2.5 min.", "icet and the learned potential PET-MAD, search for a special quasirandom structure, and its relaxation to start DFT from (128 atoms): 54 s on 4 vCPUs (AMD EPYC).", "r²SCAN+SOC single point with band energies, 2 runs (16 atoms, 8 k-points, bands at 3 k-points): 34 to 40 s each on 4 vCPUs (AMD EPYC).", "HSE06 single point with unfolded bands (128 atoms, 1 k-point, bands at 2 k-points): 38 min on 32 vCPUs (AMD EPYC).", "Together these used 23 vCPU-hours.", "Of these, the runs added for a random alloy's supercell (methods run: r²SCAN, a learned potential, HSE06, r²SCAN+SOC) used 23 vCPU-hours.", "A calculation may also rest on runs that weren't added for it.", "Its runs, timed or not, include those on its pure end members."]}}